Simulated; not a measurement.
{"material": "amorphous Ti₇₅La₂₅ oxide", "nominal_atomic_percent": {"La": 8.7, "O": 65.22, "Ti": 26.09}, "how_its_cells_were_made": "The learned potential PET-MAD-S 1.6 cooled 6 melts of about 100 atoms (starting temperature 3300 to 3700 K) at 73 to 80 K/ps, with its pressure corrected to DFT's, to 45% of their starting temperature, and then to 300 K in a few ps. VASP, in r²SCAN+rVV10 without spin, then relaxed each glass's atoms and volume at 0 K. Springs kept the hot anions from pairing. So fast a quench leaves more disorder than a real glass has, and the composition may really crystallise or unmix.", "cells": 6, "density": {"method": "The volume that VASP's r²SCAN+rVV10 gave after the learned potential's quench.", "known_error": "It was 4% from the measured density (root mean square) in 45 oxide glasses and dense films.", "g_per_cm3": 4.65}, "thermal_conductivity": {"method": "Calculated by the harmonic theory of Allen and Feldman, in r²SCAN+rVV10 without spin, by our plane-wave PAW DFT code. That relaxed each cell's atoms again at its volume, to 0.003 eV/Å, and found its force constants by perturbation theory, at 500 eV and Γ. They were interpolated to 4×4×4 wavevectors, with the long-ranged forces of the Born charges. A mode's diffusivity sums its couplings to the others by the heat flux, and we gave that sum's delta function a Gaussian's standard deviation of 1.1 to 1.2 meV, which is four spacings of the lower half of the modes. The modes have Bose–Einstein statistics, and the structure is frozen at every temperature. Anharmonicity, the long free paths of sound waves, any electrons' heat and a film's interfaces are left out.", "known_error": "It usually reads low, and it failed its check on films. For about 55 bulk oxide glasses at room temperature, it gave a median 0.8 of the measured value, and 0.65 to 1.1 for eight in ten. About a quarter of those were measured as diffusivities, which we multiplied by our own heat capacities. For 19 oxide and nitride films the median was 0.8 too, but that range was 0.5 to 1.6, and it predicted the changes between one laboratory's films no better than assuming none. In–Zn and In–Ga–Zn oxides read 0.45 to 0.75, and no oxide of Hf or Zr could be checked. Other temperatures are nearly unchecked, and the cold values can be much lower still, as Si₃N₄'s was at 100 K.", "numerical_tests": "In tests on three to fourteen oxide cells each, other k-points, a higher cutoff or HSE06 moved the value at 300 K by under 2%. Twice the atoms moved Al₂O₃'s by 2%, and SiO₂'s by −1 ± 8%. VASP's force constants, with our own sum, agreed within 3% in two cells.", "cautions": ["Some of these results are doubtful; see the notes after them."], "at_300_k_w_per_m_k": 0.959, "its_standard_error_over_the_cells": 0.009, "by_cell_at_300_k_w_per_m_k": {"1": 0.976, "2": 0.995, "3": 0.949, "4": 0.938, "5": 0.956, "6": 0.939}, "thermal_diffusivity_at_300_k_mm2_per_s": 0.387, "by_temperature_w_per_m_k": {"100 K": 0.447, "150 K": 0.641, "200 K": 0.784, "250 K": 0.886, "300 K": 0.959, "400 K": 1.05, "500 K": 1.1, "600 K": 1.13}, "notes_on_the_results": {"cautions": ["In cells 3 and 6, some interpolated modes away from Γ are imaginary, and are left out."]}}, "minimum_thermal_conductivity": {"method": "Cahill and Pohl's formula, for comparison, with the speeds of sound from Voigt's averages of VASP's r²SCAN+rVV10 elastic constants. For those a learned potential proposed how the ions follow a strain.", "known_error": "For about 75 oxides and nitrides, the value at 300 K was a median 1.0 times the measured one, and 0.7 to 1.6 for eight in ten. Such cells' Young's moduli average about a fifth under the measured ones, so the speeds are probably a tenth low.", "longitudinal_and_transverse_speeds_km_per_s": [5.52, 2.83], "at_300_k_w_per_m_k": 1.0, "at_high_temperature_w_per_m_k": 1.2}, "thermodynamics": {"method": "Our harmonic sums over the same r²SCAN+rVV10 modes of our DFT code, at constant volume.", "known_error": "They weren't checked against measurements. They leave out anharmonicity, expansion, the glass transition and the configurational entropy.", "heat_capacity_j_per_g_k": {"100 K": 0.211, "150 K": 0.326, "200 K": 0.416, "250 K": 0.484, "300 K": 0.533, "400 K": 0.597, "500 K": 0.633, "600 K": 0.655}, "vibrational_entropy_at_300_k_j_per_k_and_mole_of_atoms": 19.1, "zero_point_energy_mev_per_atom": 70.0}, "vibrations": {"method": "Our sums over the same harmonic r²SCAN+rVV10 modes and Allen–Feldman diffusivities of our DFT code, with the cells pooled. A participation ratio is 1 where all atoms share a mode's energy equally.", "known_error": "They weren't checked against measurements. In four cells of various glasses, VASP's wavenumbers agreed within about 5 cm⁻¹ (root mean square). So small a cell describes the lowest band poorly, and overstates a localised mode's participation ratio.", "columns": ["per cent of the modes", "their mean diffusivity in mm²/s", "per cent of the conductivity at 300 K", "their mean participation ratio at Γ", "per cent of the infrared intensity at Γ, by the Born charges of every cell"], "by_wavenumber_per_cm": {"0 to 50": [1.7, 0.919, 5.3, 0.14, 0.1], "50 to 100": [6.4, 0.542, 11.8, 0.19, 1.0], "100 to 150": [8.3, 0.444, 12.3, 0.31, 2.4], "150 to 200": [8.4, 0.409, 11.2, 0.45, 3.4], "200 to 250": [8.9, 0.385, 10.7, 0.47, 5.9], "250 to 300": [9.0, 0.38, 10.2, 0.45, 8.1], "300 to 350": [8.2, 0.367, 8.5, 0.47, 10.1], "350 to 400": [7.5, 0.345, 6.9, 0.42, 9.5], "400 to 450": [7.1, 0.309, 5.5, 0.4, 9.4], "450 to 500": [6.4, 0.299, 4.4, 0.36, 8.9], "500 to 550": [5.7, 0.297, 3.5, 0.33, 9.8], "550 to 600": [5.2, 0.289, 2.9, 0.33, 9.4], "600 to 650": [4.4, 0.32, 2.4, 0.31, 8.7], "650 to 700": [3.1, 0.309, 1.5, 0.3, 5.7], "700 to 750": [2.6, 0.296, 1.1, 0.31, 2.0], "750 to 800": [3.0, 0.268, 1.0, 0.23, 2.0], "800 to 850": [2.3, 0.243, 0.6, 0.16, 1.4], "850 to 900": [1.5, 0.164, 0.2, 0.1, 1.3], "900 to 950": [0.4, 0.183, 0.1, 0.07, 0.6]}}, "dielectric_response": {"method": "Perturbation theory in r²SCAN+rVV10 by our DFT code, on a shifted 2×2×2 mesh, with the ions' part from the harmonic modes at Γ. One soft mode can dominate that part in a cell, so these are medians over every cell.", "known_error": "These weren't themselves checked against measurements. In 356 oxide cells both constants were a median 2% above those of a method in VASP, whose static constant erred by about 25% against measured oxides. That one was 1.6 to 1.8 times too high for five of nine films with much La or Zr, and only 0.4 to 0.6 of the four highest measured constants, those of Nb₂O₅, SrTa₂O₆, LaLuO₃ and a bismuth borate.", "electronic_dielectric_constant": 5.0, "static_dielectric_constant": 27.4, "mean_born_charges_e": {"La": 4.47, "O": -2.57, "Ti": 4.93}}, "run_times": ["r²SCAN+rVV10 relaxation, perturbation theory with a field and Allen–Feldman sums in our DFT code, 6 runs (98 to 103 atoms): 496 to 700 s each on 16 vCPUs (AMD EPYC)."]}